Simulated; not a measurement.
{"series": "on α-cristobalite SiO₂(101) with 4.9 single silanols per nm²: SiL₄ binds at O–H and loses L as HL", "what_changes": "the ligand L", "about": "These values are gathered from the members' own records, and the series may have further members that aren't given here. A pair of members is compared in the methods that have both. The methods disagree on it if two put it in opposite orders, each by more than any stated margin, and it's otherwise too close to tell if one is within that margin. Signs are counted likewise. A percentage is null where the mean size is within the margin. Agreement between methods doesn't show that they're right.", "quantities": [{"quantity": "the barrier from the lowest earlier minimum on the surface to the saddle, in eV", "methods_and_checks": [{"for": ["Cl", "H"], "about": "Plane-wave PAW DFT on slabs in the DFT code, with no zero-point terms. A learned potential proposed the structures, r²SCAN+rVV10 converged them, and any other method is a single point on those. This sort of step missed our check against measurements. Against 4 measured apparent activation energies, of silanes with silica's OH and of water with Al–CH₃, with zero-point terms added, r²SCAN+rVV10 was off by 0.27 eV on average (31% of their mean size), and too low in 2. On the same structures the error was 0.26 eV (30%) in HSE06-D3(BJ), 0.28 eV (33%) in rev-vdW-DF2, 0.48 eV (56%) in RPBE. Of 5 differences over 0.3 eV between those cases, r²SCAN+rVV10 had the right sign in 3, and was off by 0.45 eV (55%) on average. One reference was measured in supercritical CO₂, and one is our slope through two measured rates. No barrier of a metal precursor, or on a nitride, was checked. As a rough test of energies, one molecule's ligand exchanges in r²SCAN+rVV10 released this share of a whole cycle's measured heat, which includes the film's condensation: 72% for Al₂O₃. RPBE has no dispersion term, so can put a state that dispersion binds, as it does a large adsorbed molecule, far too high. The methods' agreement is therefore also counted without it. A value “on a cluster” is a hybrid's on the slab, corrected to the named method on a cluster that is cut from it, and so isn't independent of that hybrid's."}, {"for": ["OEt"], "about": "Plane-wave PAW DFT on slabs in the DFT code, with no zero-point terms. A learned potential proposed the structures, r²SCAN+rVV10 converged them, and any other method is a single point on those. This sort of step missed our check against measurements. Against 4 measured apparent activation energies, of silanes with silica's OH and of water with Al–CH₃, with zero-point terms added, r²SCAN+rVV10 was off by 0.27 eV on average (31% of their mean size), and too low in 2. On the same structures the error was 0.26 eV (30%) in HSE06-D3(BJ), 0.28 eV (33%) in rev-vdW-DF2, 0.48 eV (56%) in RPBE. Of 5 differences over 0.3 eV between those cases, r²SCAN+rVV10 had the right sign in 3, and was off by 0.45 eV (55%) on average. One reference was measured in supercritical CO₂, and one is our slope through two measured rates. No barrier of a metal precursor, or on a nitride, was checked. As a rough test of energies, one molecule's ligand exchanges in r²SCAN+rVV10 released this share of a whole cycle's measured heat, which includes the film's condensation: 72% for Al₂O₃. RPBE has no dispersion term, so can put a state that dispersion binds, as it does a large adsorbed molecule, far too high. The methods' agreement is therefore also counted without it."}], "members": [{"member": "Cl", "r²SCAN+rVV10": 0.86, "CCSD(T) on a cluster": 0.99, "HSE06-D3(BJ)": 0.87, "rev-vdW-DF2": 0.86, "RPBE": 1.13, "ωB97M-V": 0.92}, {"member": "H", "r²SCAN+rVV10": 1.58, "CCSD(T) on a cluster": 1.83, "HSE06-D3(BJ)": 1.62, "rev-vdW-DF2": 1.59, "RPBE": 1.69, "ωB97M-V": 1.76}, {"member": "OEt", "r²SCAN+rVV10": 1.29, "HSE06-D3(BJ)": 1.36, "rev-vdW-DF2": 1.25, "RPBE": 1.54, "ωB97M-V": 1.35}], "agreement": {"margin": 0.03, "all methods but CCSD(T) on a cluster and RPBE": {"on_each_member's_sign": {"agree": 3, "disagree": 0}, "on_each_pair's_order": {"agree": 3, "disagree": 0}}, "all methods": {"on_each_member's_sign": {"agree": 3, "disagree": 0}, "on_each_pair's_order": {"agree": 3, "disagree": 0}}, "HSE06-D3(BJ) against r²SCAN+rVV10": {"on_each_member's_sign": {"agree": 3, "disagree": 0}, "on_each_pair's_order": {"agree": 3, "disagree": 0}, "mean_difference": 0.04, "mean_absolute_difference_as_percent_of_the_mean_size": 3.2, "mean_absolute_difference_in_changes_between_members_as_percent_of_their_mean_size": 8.3}, "rev-vdW-DF2 against r²SCAN+rVV10": {"on_each_member's_sign": {"agree": 3, "disagree": 0}, "on_each_pair's_order": {"agree": 3, "disagree": 0}, "mean_difference": -0.01, "mean_absolute_difference_as_percent_of_the_mean_size": 1.3, "mean_absolute_difference_in_changes_between_members_as_percent_of_their_mean_size": 6.9}, "ωB97M-V against r²SCAN+rVV10": {"on_each_member's_sign": {"agree": 3, "disagree": 0}, "on_each_pair's_order": {"agree": 3, "disagree": 0}, "mean_difference": 0.1, "mean_absolute_difference_as_percent_of_the_mean_size": 8.0, "mean_absolute_difference_in_changes_between_members_as_percent_of_their_mean_size": 16.7}, "RPBE against r²SCAN+rVV10": {"on_each_member's_sign": {"agree": 3, "disagree": 0}, "on_each_pair's_order": {"agree": 3, "disagree": 0}, "mean_difference": 0.21, "mean_absolute_difference_as_percent_of_the_mean_size": 16.9, "mean_absolute_difference_in_changes_between_members_as_percent_of_their_mean_size": 22.2}, "CCSD(T) on a cluster against r²SCAN+rVV10": {"on_each_member's_sign": {"agree": 2, "disagree": 0}, "on_each_pair's_order": {"agree": 1, "disagree": 0}, "mean_difference": 0.19, "mean_absolute_difference_as_percent_of_the_mean_size": 15.6, "mean_absolute_difference_in_changes_between_members_as_percent_of_their_mean_size": 16.7}}}, {"quantity": "the largest rise on the whole way from the reactants to the products, any desorption included, in eV", "methods_and_checks": [{"for": ["Cl", "H"], "about": "Plane-wave PAW DFT on slabs in the DFT code, with no zero-point terms. A learned potential proposed the structures, r²SCAN+rVV10 converged them, and any other method is a single point on those. This sort of step missed our check against measurements. Against 4 measured apparent activation energies, of silanes with silica's OH and of water with Al–CH₃, with zero-point terms added, r²SCAN+rVV10 was off by 0.27 eV on average (31% of their mean size), and too low in 2. On the same structures the error was 0.26 eV (30%) in HSE06-D3(BJ), 0.28 eV (33%) in rev-vdW-DF2, 0.48 eV (56%) in RPBE. Of 5 differences over 0.3 eV between those cases, r²SCAN+rVV10 had the right sign in 3, and was off by 0.45 eV (55%) on average. One reference was measured in supercritical CO₂, and one is our slope through two measured rates. No barrier of a metal precursor, or on a nitride, was checked. As a rough test of energies, one molecule's ligand exchanges in r²SCAN+rVV10 released this share of a whole cycle's measured heat, which includes the film's condensation: 72% for Al₂O₃. RPBE has no dispersion term, so can put a state that dispersion binds, as it does a large adsorbed molecule, far too high. The methods' agreement is therefore also counted without it. A value “on a cluster” is a hybrid's on the slab, corrected to the named method on a cluster that is cut from it, and so isn't independent of that hybrid's."}, {"for": ["OEt"], "about": "Plane-wave PAW DFT on slabs in the DFT code, with no zero-point terms. A learned potential proposed the structures, r²SCAN+rVV10 converged them, and any other method is a single point on those. This sort of step missed our check against measurements. Against 4 measured apparent activation energies, of silanes with silica's OH and of water with Al–CH₃, with zero-point terms added, r²SCAN+rVV10 was off by 0.27 eV on average (31% of their mean size), and too low in 2. On the same structures the error was 0.26 eV (30%) in HSE06-D3(BJ), 0.28 eV (33%) in rev-vdW-DF2, 0.48 eV (56%) in RPBE. Of 5 differences over 0.3 eV between those cases, r²SCAN+rVV10 had the right sign in 3, and was off by 0.45 eV (55%) on average. One reference was measured in supercritical CO₂, and one is our slope through two measured rates. No barrier of a metal precursor, or on a nitride, was checked. As a rough test of energies, one molecule's ligand exchanges in r²SCAN+rVV10 released this share of a whole cycle's measured heat, which includes the film's condensation: 72% for Al₂O₃. RPBE has no dispersion term, so can put a state that dispersion binds, as it does a large adsorbed molecule, far too high. The methods' agreement is therefore also counted without it."}], "members": [{"member": "Cl", "r²SCAN+rVV10": 0.86, "CCSD(T) on a cluster": 0.99, "HSE06-D3(BJ)": 0.87, "rev-vdW-DF2": 0.86, "RPBE": 1.38, "ωB97M-V": 0.92}, {"member": "H", "r²SCAN+rVV10": 1.58, "CCSD(T) on a cluster": 1.83, "HSE06-D3(BJ)": 1.62, "rev-vdW-DF2": 1.59, "RPBE": 1.81, "ωB97M-V": 1.76}, {"member": "OEt", "r²SCAN+rVV10": 1.29, "HSE06-D3(BJ)": 1.36, "rev-vdW-DF2": 1.25, "RPBE": 1.54, "ωB97M-V": 1.35}], "agreement": {"margin": 0.03, "all methods but CCSD(T) on a cluster and RPBE": {"on_each_member's_sign": {"agree": 3, "disagree": 0}, "on_each_pair's_order": {"agree": 3, "disagree": 0}}, "all methods": {"on_each_member's_sign": {"agree": 3, "disagree": 0}, "on_each_pair's_order": {"agree": 3, "disagree": 0}}, "HSE06-D3(BJ) against r²SCAN+rVV10": {"on_each_member's_sign": {"agree": 3, "disagree": 0}, "on_each_pair's_order": {"agree": 3, "disagree": 0}, "mean_difference": 0.04, "mean_absolute_difference_as_percent_of_the_mean_size": 3.2, "mean_absolute_difference_in_changes_between_members_as_percent_of_their_mean_size": 8.3}, "rev-vdW-DF2 against r²SCAN+rVV10": {"on_each_member's_sign": {"agree": 3, "disagree": 0}, "on_each_pair's_order": {"agree": 3, "disagree": 0}, "mean_difference": -0.01, "mean_absolute_difference_as_percent_of_the_mean_size": 1.3, "mean_absolute_difference_in_changes_between_members_as_percent_of_their_mean_size": 6.9}, "ωB97M-V against r²SCAN+rVV10": {"on_each_member's_sign": {"agree": 3, "disagree": 0}, "on_each_pair's_order": {"agree": 3, "disagree": 0}, "mean_difference": 0.1, "mean_absolute_difference_as_percent_of_the_mean_size": 8.0, "mean_absolute_difference_in_changes_between_members_as_percent_of_their_mean_size": 16.7}, "RPBE against r²SCAN+rVV10": {"on_each_member's_sign": {"agree": 3, "disagree": 0}, "on_each_pair's_order": {"agree": 3, "disagree": 0}, "mean_difference": 0.333, "mean_absolute_difference_as_percent_of_the_mean_size": 26.8, "mean_absolute_difference_in_changes_between_members_as_percent_of_their_mean_size": 40.3}, "CCSD(T) on a cluster against r²SCAN+rVV10": {"on_each_member's_sign": {"agree": 2, "disagree": 0}, "on_each_pair's_order": {"agree": 1, "disagree": 0}, "mean_difference": 0.19, "mean_absolute_difference_as_percent_of_the_mean_size": 15.6, "mean_absolute_difference_in_changes_between_members_as_percent_of_their_mean_size": 16.7}}}, {"quantity": "the saddle's energy from the gas, in eV", "methods_and_checks": [{"for": ["Cl", "H"], "about": "Plane-wave PAW DFT on slabs in the DFT code, with no zero-point terms. A learned potential proposed the structures, r²SCAN+rVV10 converged them, and any other method is a single point on those. This sort of step missed our check against measurements. Against 4 measured apparent activation energies, of silanes with silica's OH and of water with Al–CH₃, with zero-point terms added, r²SCAN+rVV10 was off by 0.27 eV on average (31% of their mean size), and too low in 2. On the same structures the error was 0.26 eV (30%) in HSE06-D3(BJ), 0.28 eV (33%) in rev-vdW-DF2, 0.48 eV (56%) in RPBE. Of 5 differences over 0.3 eV between those cases, r²SCAN+rVV10 had the right sign in 3, and was off by 0.45 eV (55%) on average. One reference was measured in supercritical CO₂, and one is our slope through two measured rates. No barrier of a metal precursor, or on a nitride, was checked. As a rough test of energies, one molecule's ligand exchanges in r²SCAN+rVV10 released this share of a whole cycle's measured heat, which includes the film's condensation: 72% for Al₂O₃. RPBE has no dispersion term, so can put a state that dispersion binds, as it does a large adsorbed molecule, far too high. The methods' agreement is therefore also counted without it. A value “on a cluster” is a hybrid's on the slab, corrected to the named method on a cluster that is cut from it, and so isn't independent of that hybrid's."}, {"for": ["OEt"], "about": "Plane-wave PAW DFT on slabs in the DFT code, with no zero-point terms. A learned potential proposed the structures, r²SCAN+rVV10 converged them, and any other method is a single point on those. This sort of step missed our check against measurements. Against 4 measured apparent activation energies, of silanes with silica's OH and of water with Al–CH₃, with zero-point terms added, r²SCAN+rVV10 was off by 0.27 eV on average (31% of their mean size), and too low in 2. On the same structures the error was 0.26 eV (30%) in HSE06-D3(BJ), 0.28 eV (33%) in rev-vdW-DF2, 0.48 eV (56%) in RPBE. Of 5 differences over 0.3 eV between those cases, r²SCAN+rVV10 had the right sign in 3, and was off by 0.45 eV (55%) on average. One reference was measured in supercritical CO₂, and one is our slope through two measured rates. No barrier of a metal precursor, or on a nitride, was checked. As a rough test of energies, one molecule's ligand exchanges in r²SCAN+rVV10 released this share of a whole cycle's measured heat, which includes the film's condensation: 72% for Al₂O₃. RPBE has no dispersion term, so can put a state that dispersion binds, as it does a large adsorbed molecule, far too high. The methods' agreement is therefore also counted without it."}], "members": [{"member": "Cl", "r²SCAN+rVV10": 0.45, "CCSD(T) on a cluster": 0.54, "HSE06-D3(BJ)": 0.38, "rev-vdW-DF2": 0.51, "RPBE": 1.38, "ωB97M-V": 0.47}, {"member": "H", "r²SCAN+rVV10": 1.36, "CCSD(T) on a cluster": 1.59, "HSE06-D3(BJ)": 1.35, "rev-vdW-DF2": 1.39, "RPBE": 1.81, "ωB97M-V": 1.52}, {"member": "OEt", "r²SCAN+rVV10": -0.02, "HSE06-D3(BJ)": 0.0, "rev-vdW-DF2": 0.06, "RPBE": 1.56, "ωB97M-V": 0.02}], "agreement": {"margin": 0.03, "all methods but CCSD(T) on a cluster and RPBE": {"on_each_member's_sign": {"agree": 2, "disagree": 0, "too_close_to_tell": 1}, "on_each_pair's_order": {"agree": 3, "disagree": 0}}, "all methods": {"on_each_member's_sign": {"agree": 2, "disagree": 0, "too_close_to_tell": 1}, "on_each_pair's_order": {"agree": 2, "disagree": 1}}, "HSE06-D3(BJ) against r²SCAN+rVV10": {"on_each_member's_sign": {"agree": 2, "disagree": 0, "too_close_to_tell": 1}, "on_each_pair's_order": {"agree": 3, "disagree": 0}, "mean_difference": -0.02, "mean_absolute_difference_as_percent_of_the_mean_size": 5.5, "mean_absolute_difference_in_changes_between_members_as_percent_of_their_mean_size": 6.5}, "rev-vdW-DF2 against r²SCAN+rVV10": {"on_each_member's_sign": {"agree": 2, "disagree": 0, "too_close_to_tell": 1}, "on_each_pair's_order": {"agree": 3, "disagree": 0}, "mean_difference": 0.0567, "mean_absolute_difference_as_percent_of_the_mean_size": 9.3, "mean_absolute_difference_in_changes_between_members_as_percent_of_their_mean_size": 3.6}, "ωB97M-V against r²SCAN+rVV10": {"on_each_member's_sign": {"agree": 2, "disagree": 0, "too_close_to_tell": 1}, "on_each_pair's_order": {"agree": 3, "disagree": 0}, "mean_difference": 0.0733, "mean_absolute_difference_as_percent_of_the_mean_size": 12.0, "mean_absolute_difference_in_changes_between_members_as_percent_of_their_mean_size": 10.1}, "RPBE against r²SCAN+rVV10": {"on_each_member's_sign": {"agree": 2, "disagree": 0, "too_close_to_tell": 1}, "on_each_pair's_order": {"agree": 2, "disagree": 1}, "mean_difference": 0.987, "mean_absolute_difference_as_percent_of_the_mean_size": 161.7, "mean_absolute_difference_in_changes_between_members_as_percent_of_their_mean_size": 81.9}, "CCSD(T) on a cluster against r²SCAN+rVV10": {"on_each_member's_sign": {"agree": 2, "disagree": 0}, "on_each_pair's_order": {"agree": 1, "disagree": 0}, "mean_difference": 0.16, "mean_absolute_difference_as_percent_of_the_mean_size": 17.7, "mean_absolute_difference_in_changes_between_members_as_percent_of_their_mean_size": 15.4}}}, {"quantity": "the adsorption energy, in eV", "methods_and_checks": [{"for": ["Cl", "H"], "about": "Plane-wave PAW DFT on slabs in the DFT code, with no zero-point terms. A learned potential proposed the structures, r²SCAN+rVV10 converged them, and any other method is a single point on those. This sort of step missed our check against measurements. Against 4 measured apparent activation energies, of silanes with silica's OH and of water with Al–CH₃, with zero-point terms added, r²SCAN+rVV10 was off by 0.27 eV on average (31% of their mean size), and too low in 2. On the same structures the error was 0.26 eV (30%) in HSE06-D3(BJ), 0.28 eV (33%) in rev-vdW-DF2, 0.48 eV (56%) in RPBE. Of 5 differences over 0.3 eV between those cases, r²SCAN+rVV10 had the right sign in 3, and was off by 0.45 eV (55%) on average. One reference was measured in supercritical CO₂, and one is our slope through two measured rates. No barrier of a metal precursor, or on a nitride, was checked. As a rough test of energies, one molecule's ligand exchanges in r²SCAN+rVV10 released this share of a whole cycle's measured heat, which includes the film's condensation: 72% for Al₂O₃. RPBE has no dispersion term, so can put a state that dispersion binds, as it does a large adsorbed molecule, far too high. The methods' agreement is therefore also counted without it. A value “on a cluster” is a hybrid's on the slab, corrected to the named method on a cluster that is cut from it, and so isn't independent of that hybrid's."}, {"for": ["OEt"], "about": "Plane-wave PAW DFT on slabs in the DFT code, with no zero-point terms. A learned potential proposed the structures, r²SCAN+rVV10 converged them, and any other method is a single point on those. This sort of step missed our check against measurements. Against 4 measured apparent activation energies, of silanes with silica's OH and of water with Al–CH₃, with zero-point terms added, r²SCAN+rVV10 was off by 0.27 eV on average (31% of their mean size), and too low in 2. On the same structures the error was 0.26 eV (30%) in HSE06-D3(BJ), 0.28 eV (33%) in rev-vdW-DF2, 0.48 eV (56%) in RPBE. Of 5 differences over 0.3 eV between those cases, r²SCAN+rVV10 had the right sign in 3, and was off by 0.45 eV (55%) on average. One reference was measured in supercritical CO₂, and one is our slope through two measured rates. No barrier of a metal precursor, or on a nitride, was checked. As a rough test of energies, one molecule's ligand exchanges in r²SCAN+rVV10 released this share of a whole cycle's measured heat, which includes the film's condensation: 72% for Al₂O₃. RPBE has no dispersion term, so can put a state that dispersion binds, as it does a large adsorbed molecule, far too high. The methods' agreement is therefore also counted without it."}], "members": [{"member": "Cl", "r²SCAN+rVV10": -0.41, "CCSD(T) on a cluster": -0.45, "HSE06-D3(BJ)": -0.49, "rev-vdW-DF2": -0.35, "RPBE": 0.25, "ωB97M-V": -0.45}, {"member": "H", "r²SCAN+rVV10": -0.22, "CCSD(T) on a cluster": -0.24, "HSE06-D3(BJ)": -0.27, "rev-vdW-DF2": -0.2, "RPBE": 0.12, "ωB97M-V": -0.24}, {"member": "OEt", "r²SCAN+rVV10": -1.31, "HSE06-D3(BJ)": -1.36, "rev-vdW-DF2": -1.2, "RPBE": 0.02, "ωB97M-V": -1.33}], "agreement": {"margin": 0.03, "all methods but CCSD(T) on a cluster and RPBE": {"on_each_member's_sign": {"agree": 3, "disagree": 0}, "on_each_pair's_order": {"agree": 3, "disagree": 0}}, "all methods": {"on_each_member's_sign": {"agree": 0, "disagree": 2, "too_close_to_tell": 1}, "on_each_pair's_order": {"agree": 2, "disagree": 1}}, "HSE06-D3(BJ) against r²SCAN+rVV10": {"on_each_member's_sign": {"agree": 3, "disagree": 0}, "on_each_pair's_order": {"agree": 3, "disagree": 0}, "mean_difference": -0.06, "mean_absolute_difference_as_percent_of_the_mean_size": 9.3, "mean_absolute_difference_in_changes_between_members_as_percent_of_their_mean_size": 2.8}, "rev-vdW-DF2 against r²SCAN+rVV10": {"on_each_member's_sign": {"agree": 3, "disagree": 0}, "on_each_pair's_order": {"agree": 3, "disagree": 0}, "mean_difference": 0.0633, "mean_absolute_difference_as_percent_of_the_mean_size": 9.8, "mean_absolute_difference_in_changes_between_members_as_percent_of_their_mean_size": 8.3}, "ωB97M-V against r²SCAN+rVV10": {"on_each_member's_sign": {"agree": 3, "disagree": 0}, "on_each_pair's_order": {"agree": 3, "disagree": 0}, "mean_difference": -0.0267, "mean_absolute_difference_as_percent_of_the_mean_size": 4.1, "mean_absolute_difference_in_changes_between_members_as_percent_of_their_mean_size": 1.8}, "RPBE against r²SCAN+rVV10": {"on_each_member's_sign": {"agree": 0, "disagree": 2, "too_close_to_tell": 1}, "on_each_pair's_order": {"agree": 2, "disagree": 1}, "mean_difference": 0.777, "mean_absolute_difference_as_percent_of_the_mean_size": 120.1, "mean_absolute_difference_in_changes_between_members_as_percent_of_their_mean_size": 90.8}, "CCSD(T) on a cluster against r²SCAN+rVV10": {"on_each_member's_sign": {"agree": 2, "disagree": 0}, "on_each_pair's_order": {"agree": 1, "disagree": 0}, "mean_difference": -0.03, "mean_absolute_difference_as_percent_of_the_mean_size": 9.5, "mean_absolute_difference_in_changes_between_members_as_percent_of_their_mean_size": 10.5}}}, {"quantity": "the reaction energy, in eV", "methods_and_checks": [{"for": ["Cl", "H"], "about": "Plane-wave PAW DFT on slabs in the DFT code, with no zero-point terms. A learned potential proposed the structures, r²SCAN+rVV10 converged them, and any other method is a single point on those. This sort of step missed our check against measurements. Against 4 measured apparent activation energies, of silanes with silica's OH and of water with Al–CH₃, with zero-point terms added, r²SCAN+rVV10 was off by 0.27 eV on average (31% of their mean size), and too low in 2. On the same structures the error was 0.26 eV (30%) in HSE06-D3(BJ), 0.28 eV (33%) in rev-vdW-DF2, 0.48 eV (56%) in RPBE. Of 5 differences over 0.3 eV between those cases, r²SCAN+rVV10 had the right sign in 3, and was off by 0.45 eV (55%) on average. One reference was measured in supercritical CO₂, and one is our slope through two measured rates. No barrier of a metal precursor, or on a nitride, was checked. As a rough test of energies, one molecule's ligand exchanges in r²SCAN+rVV10 released this share of a whole cycle's measured heat, which includes the film's condensation: 72% for Al₂O₃. RPBE has no dispersion term, so can put a state that dispersion binds, as it does a large adsorbed molecule, far too high. The methods' agreement is therefore also counted without it. A value “on a cluster” is a hybrid's on the slab, corrected to the named method on a cluster that is cut from it, and so isn't independent of that hybrid's."}, {"for": ["OEt"], "about": "Plane-wave PAW DFT on slabs in the DFT code, with no zero-point terms. A learned potential proposed the structures, r²SCAN+rVV10 converged them, and any other method is a single point on those. This sort of step missed our check against measurements. Against 4 measured apparent activation energies, of silanes with silica's OH and of water with Al–CH₃, with zero-point terms added, r²SCAN+rVV10 was off by 0.27 eV on average (31% of their mean size), and too low in 2. On the same structures the error was 0.26 eV (30%) in HSE06-D3(BJ), 0.28 eV (33%) in rev-vdW-DF2, 0.48 eV (56%) in RPBE. Of 5 differences over 0.3 eV between those cases, r²SCAN+rVV10 had the right sign in 3, and was off by 0.45 eV (55%) on average. One reference was measured in supercritical CO₂, and one is our slope through two measured rates. No barrier of a metal precursor, or on a nitride, was checked. As a rough test of energies, one molecule's ligand exchanges in r²SCAN+rVV10 released this share of a whole cycle's measured heat, which includes the film's condensation: 72% for Al₂O₃. RPBE has no dispersion term, so can put a state that dispersion binds, as it does a large adsorbed molecule, far too high. The methods' agreement is therefore also counted without it."}], "members": [{"member": "Cl", "r²SCAN+rVV10": -0.48, "CCSD(T) on a cluster": -0.59, "HSE06-D3(BJ)": -0.56, "rev-vdW-DF2": -0.41, "RPBE": -0.06, "ωB97M-V": -0.52}, {"member": "H", "r²SCAN+rVV10": -0.89, "CCSD(T) on a cluster": -0.92, "HSE06-D3(BJ)": -0.85, "rev-vdW-DF2": -0.83, "RPBE": -0.53, "ωB97M-V": -0.88}, {"member": "OEt", "note": "In RPBE another of its products lies lower.", "r²SCAN+rVV10": -1.06, "HSE06-D3(BJ)": -1.17, "rev-vdW-DF2": -0.97, "RPBE": -0.12, "ωB97M-V": -1.08}], "agreement": {"margin": 0.03, "all methods but CCSD(T) on a cluster and RPBE": {"on_each_member's_sign": {"agree": 3, "disagree": 0}, "on_each_pair's_order": {"agree": 3, "disagree": 0}}, "all methods": {"on_each_member's_sign": {"agree": 3, "disagree": 0}, "on_each_pair's_order": {"agree": 2, "disagree": 1}}, "HSE06-D3(BJ) against r²SCAN+rVV10": {"on_each_member's_sign": {"agree": 3, "disagree": 0}, "on_each_pair's_order": {"agree": 3, "disagree": 0}, "mean_difference": -0.05, "mean_absolute_difference_as_percent_of_the_mean_size": 9.5, "mean_absolute_difference_in_changes_between_members_as_percent_of_their_mean_size": 25.9}, "rev-vdW-DF2 against r²SCAN+rVV10": {"on_each_member's_sign": {"agree": 3, "disagree": 0}, "on_each_pair's_order": {"agree": 3, "disagree": 0}, "mean_difference": 0.0733, "mean_absolute_difference_as_percent_of_the_mean_size": 9.1, "mean_absolute_difference_in_changes_between_members_as_percent_of_their_mean_size": 5.2}, "ωB97M-V against r²SCAN+rVV10": {"on_each_member's_sign": {"agree": 3, "disagree": 0}, "on_each_pair's_order": {"agree": 3, "disagree": 0}, "mean_difference": -0.0167, "mean_absolute_difference_as_percent_of_the_mean_size": 2.9, "mean_absolute_difference_in_changes_between_members_as_percent_of_their_mean_size": 8.6}, "RPBE against r²SCAN+rVV10": {"on_each_member's_sign": {"agree": 3, "disagree": 0}, "on_each_pair's_order": {"agree": 2, "disagree": 1}, "mean_difference": 0.573, "mean_absolute_difference_as_percent_of_the_mean_size": 70.8, "mean_absolute_difference_in_changes_between_members_as_percent_of_their_mean_size": 100.0}, "CCSD(T) on a cluster against r²SCAN+rVV10": {"on_each_member's_sign": {"agree": 2, "disagree": 0}, "on_each_pair's_order": {"agree": 1, "disagree": 0}, "mean_difference": -0.07, "mean_absolute_difference_as_percent_of_the_mean_size": 10.2, "mean_absolute_difference_in_changes_between_members_as_percent_of_their_mean_size": 19.5}}}]}